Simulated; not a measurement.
{"material": "A free film of monoclinic (P2₁/c) HfO2 with (-111) faces, 5 layers of cations thick, at its crystal's own lattice, with 3 × (H2O taken up) on each face of the cell", "series": ["A free film of monoclinic (P2₁/c) HfO2 with (-111) faces, 5 layers of cations thick, at its crystal's own lattice, with both faces ended alike. What changes is the ending.", "A free film of monoclinic (P2₁/c) HfO2 with (-111) faces, 5 layers of cations thick, at its crystal's own lattice, with n × (H2O taken up) on each face of the cell. What changes is the number n.", "A free film of a compound in the phase monoclinic (P2₁/c) with (-111) faces, 5 layers of cations thick, at its crystal's own lattice, with 3 × (H2O taken up) on each face of the cell. What changes is the compound.", "A free film of HfO2 with faces that come from the fluorite cube's {111}, 5 layers of cations thick, at its crystal's own lattice, with 3 × (H2O taken up) on each face of the cell. What changes is the phase and its face."], "method": "Plane-wave PAW DFT in VASP 6.6.1, with static nuclei and a 600 eV cutoff, on a neutral periodic film of Hf20O46H12 with 14 Å of vacuum and a dipole correction. It was cut from the crystal's r²SCAN+rVV10 structure (indexed on a cell of 5.087, 5.183 and 5.249 Å at 90.0°, 99.3° and 90.0°), with a face of 6.693 × 7.262 Å at 63.7°. Energies are on a 1×2 k-mesh that is shifted off Γ. Levels are on a 2×2 one with Γ, which can miss a band's edge, and so are HSE06's energies, as differences from r²SCAN+rVV10's. One-shot HSE06 is HSE06's energy and levels on r²SCAN+rVV10's orbitals, without self-consistency. There is no vibrational energy, substrate or electrode. The learned potential PET-MAD, with an electrostatic term of ours, relaxed 637 arrangements of a face on 1 cut of the crystal, with the inside held, and then 48 whole films. With its steps, r²SCAN+rVV10 relaxed 4 structures, and this is the lowest that keeps the phase. The others ended +0.00, +0.03 and +0.04 eV from it. No larger cell was searched, and no other phase unless the film fell into it. Every atom was free, with no symmetry. The other functionals' values are single points on that structure and on its crystal's. By our own marks, a film keeps its phase if at most a twentieth of its middle layers' bonds break, as few are new, and as vectors they lie within 0.42 Å of the crystal's on average. A bond that moves by over 1.2 Å counts as broken.", "known_errors": ["r²SCAN+rVV10's adsorption energies of water, with no vibrations, against 10 heats measured on oxides' powders: 39% off on average (our mark is 25%), and 10 are too large in size; the changes between them are 59% off (mark 50%), and 26 of 33 go the right way. This missed our marks.", "r²SCAN+rVV10's adsorption energies of water and ammonia, with no vibrations, against 6 from thermal desorption off single faces of TiO2 and MgO: 24% off on average (our mark is 25%), and 5 are too large in size; the changes between them are 40% off (mark 50%), and 6 of 6 go the right way. This met our marks.", "r²SCAN+rVV10's surface energies with water, against 7 measured on powders: 62% off on average (our mark is 25%), and 0 are too large in size; the changes between them are 92% off (mark 50%), and 13 of 17 go the right way. This missed our marks.", "The crystals' ionisation energies in HSE06, one-shot or self-consistent, against 9 from photoemission on oxides and GaN: 7% off on average (our mark is 10%), and 3 are too large in size; the changes between them are 71% off (mark 50%), and 24 of 27 go the right way. This missed our marks.", "A search with twice the effort, from another seed, found a lower form, by over 0.02 J/m², in 3 of 34 films with an ending or moved ions that keep their phase. The largest gain was 0.09 J/m², or 8% of their mean surface energy.", "The records give the forms so found, but a film with no such start may have missed as much.", "With hydrogen on the faces, the levels depend on which of several nearly tied arrangements is lowest. In 33 of our first 94 watered films with several forms, those within 0.1 eV of each other differed by over 0.5 eV in the vacuum's step, and by up to 1.9 eV, or 30% of an ionisation energy.", "In PBEsol, Quantum ESPRESSO's energies for each area differ from VASP's by 1.1% on average, in 82 of our bare films.", "On average over the 348 of our bare HfO2 films that had both, one-shot HSE06 differs from self-consistent HSE06 by 0.3% in the energy for each area, +0.05 eV (+0.6%) in the ionisation energy and +0.13 eV (+2.5%) in the gap.", "Another code, our DFT code, with its own PAW files, puts the polar, antipolar and tetragonal crystals' r²SCAN+rVV10 energies over the monoclinic's within 2.1 meV per cation of VASP's, and within 3.5%."], "thickness_at_the_crystal's_density_nm": 1.57, "r²SCAN+rVV10_phase": "Of the 50 bonds that its middle has as cut, it has broken 0, and it has made 0 new. As vectors they lie 0.02 Å from the crystal's. The coordination there is 6.8. So it keeps its phase.", "energies": {"about": "The film's energy over that of its crystal and the gases, for the area of its two faces, so it's their mean. The cell takes up 6 H2O, as free molecules at 0 K.", "surface_energy_J_per_m2": {"r²SCAN+rVV10": -0.069, "r²SCAN": -0.142, "PBEsol": -0.202, "LDA": -0.402, "one-shot HSE06": -0.066}, "the_compound's_usual_phase": "monoclinic (P2₁/c)", "the_film's_energy_over_that_phase's_crystal_and_the_gases_meV_per_cation": {"r²SCAN+rVV10": -18.8, "r²SCAN": -38.6, "PBEsol": -55.0, "LDA": -109.4, "one-shot HSE06": -17.9}, "coverage": "6.89 × (H2O taken up) per nm²", "energy_of_the_change_from_the_bare_film_eV": {"for": "each (H2O taken up)", "r²SCAN+rVV10": -1.426, "r²SCAN": -1.273, "PBEsol": -1.251, "LDA": -1.63, "one-shot HSE06": -1.084, "methods_agree_on_the_sign": "yes"}}, "r²SCAN+rVV10_stress": {"about": "The film's stress beyond its crystal's, as the mean of its two faces. It's positive where a face would shrink, and x is along the cell's first axis.", "surface_stress_N_per_m": {"xx": 1.14, "yy": 1.16, "xy": -0.01}}, "levels_eV": {"the_top's_vacuum_over_the_bottom's": {"r²SCAN+rVV10": 0.0, "r²SCAN": 0.0, "PBEsol": 0.0, "LDA": 0.0}, "about_the_edges": "Against the vacuum beside each face. The film's own edges are its last filled and first empty levels, wherever in the film they lie. The crystal's edges are those of the bulk, placed by the mean potential at the middle layers' cations, so they leave out surface states and confinement.", "the_film's_own_edges": {"r²SCAN+rVV10": {"top": {"ionisation_energy": 6.1, "electron_affinity": 1.44}, "bottom": {"ionisation_energy": 6.1, "electron_affinity": 1.44}, "gap": 4.66}, "one-shot HSE06": {"top": {"ionisation_energy": 6.84, "electron_affinity": 1.04}, "bottom": {"ionisation_energy": 6.84, "electron_affinity": 1.04}, "gap": 5.8}}, "the_crystal's_edges": {"r²SCAN+rVV10": {"top": {"ionisation_energy": 6.08, "electron_affinity": 1.53}, "bottom": {"ionisation_energy": 6.09, "electron_affinity": 1.53}, "gap": 4.56}, "one-shot HSE06": {"top": {"ionisation_energy": 6.82, "electron_affinity": 1.07}, "bottom": {"ionisation_energy": 6.82, "electron_affinity": 1.07}, "gap": 5.75}}, "change_in_the_crystal's_ionisation_energy_from_the_bare_film_as_the_faces'_mean": {"r²SCAN+rVV10": -1.2, "one-shot HSE06": -1.2, "methods_agree_on_the_sign": "yes"}}, "r²SCAN+rVV10_structure": {"about": "Coordinations are Hoppe's effective ones, with their weighted bond lengths. An anion's charge is Bader's, with its hydrogens'. A face's anions are those down to 1.2 Å under its outer layer of cations.", "space_group_within_0.05_A": "P-1", "its_cut_leaves_two_like_faces": true, "the_crystal": {"coordination": 6.8, "bond_A": 2.125, "bader_charge_e": 2.65, "anions": ["4 O on 3 cations at 2.08 Å, -1.30 e", "4 O on 4 cations at 2.19 Å, -1.35 e"]}, "layers_of_cations_from_the_top": {"coordination": [6.8, 6.8, 6.8, 6.8, 6.8], "bond_A": [2.133, 2.124, 2.125, 2.124, 2.133], "bader_charge_e": [2.66, 2.65, 2.66, 2.65, 2.66]}, "spacings_between_them_A": [3.131, 3.142, 3.142, 3.131], "their_changes_from_the_crystal's_percent": [-0.1, 0.2, 0.2, -0.1], "each_face's_anions_and_any_foreign_ones_inside": {"top": ["4 O on 3 cations at 2.11 Å, -1.31 e", "2 O on 4 cations at 2.17 Å, -1.35 e", "1 OH on 1 cation at 2.19 Å, -0.70 e", "1 OH on 2 cations at 2.18 Å, -0.69 e", "2 OH2 on 1 cation at 2.28 Å, +0.00 e"], "bottom": ["4 O on 3 cations at 2.11 Å, -1.31 e", "2 O on 4 cations at 2.17 Å, -1.35 e", "1 OH on 1 cation at 2.19 Å, -0.70 e", "1 OH on 2 cations at 2.18 Å, -0.69 e", "2 OH2 on 1 cation at 2.28 Å, +0.00 e"]}, "cell_A": [[6.693, 0.0, 0.0], [3.221, 6.509, 0.0], [0.0, 0.0, 31.8]], "fractional_positions": {"H": "0.3050 0.2480 0.7806; 0.5360 0.7191 0.7788; 0.4383 0.0107 0.7738; 0.1989 0.7656 0.7697; 0.9390 0.8841 0.7688; 0.7754 0.3033 0.7609; 0.9470 0.5844 0.2389; 0.7837 0.0031 0.2311; 0.5239 0.1219 0.2302; 0.2845 0.8768 0.2260; 0.1867 0.1684 0.2209; 0.4183 0.6394 0.2194", "O": "0.4562 0.1426 0.7765; 0.0592 0.7452 0.7687; 0.4123 0.8103 0.7619; 0.8047 0.2043 0.7388; 0.1489 0.3491 0.7214; 0.7088 0.8724 0.7133; 0.4011 0.5169 0.7070; 0.1246 0.8937 0.6920; 0.7970 0.5345 0.6762; 0.3570 0.0670 0.6690; 0.7142 0.1902 0.6591; 0.0963 0.5968 0.6380; 0.4555 0.7161 0.6262; 0.0146 0.2399 0.6188; 0.6964 0.8876 0.6049; 0.4188 0.2638 0.5919; 0.1016 0.9101 0.5781; 0.6602 0.4357 0.5716; 0.0186 0.5576 0.5598; 0.4021 0.9597 0.5386; 0.7581 0.0843 0.5272; 0.3176 0.6088 0.5205; 0.9999 0.2558 0.5069; 0.7231 0.6312 0.4929; 0.4054 0.2783 0.4793; 0.9648 0.8028 0.4726; 0.3209 0.9273 0.4612; 0.7043 0.3296 0.4400; 0.0627 0.4514 0.4282; 0.6213 0.9771 0.4217; 0.3041 0.6233 0.4079; 0.0265 0.9995 0.3949; 0.7083 0.6473 0.3810; 0.2674 0.1710 0.3736; 0.6266 0.2904 0.3618; 0.0086 0.6972 0.3406; 0.3659 0.8201 0.3308; 0.9259 0.3527 0.3236; 0.5983 0.9936 0.3078; 0.3219 0.3703 0.2929; 0.0141 0.0149 0.2865; 0.5740 0.5381 0.2784; 0.9181 0.6830 0.2610; 0.3104 0.0772 0.2378; 0.6637 0.1420 0.2312; 0.2669 0.7447 0.2233", "Hf": "0.5097 0.2039 0.7081; 0.0353 0.6537 0.7007; 0.4783 0.7569 0.6945; 0.0032 0.2042 0.6853; 0.8163 0.5769 0.6096; 0.3425 0.0228 0.6009; 0.7729 0.1278 0.5963; 0.2986 0.5752 0.5879; 0.1194 0.9443 0.5109; 0.6450 0.3921 0.5026; 0.0779 0.4950 0.4972; 0.6036 0.9427 0.4889; 0.4243 0.3119 0.4118; 0.9500 0.7594 0.4035; 0.3804 0.8643 0.3989; 0.9066 0.3103 0.3902; 0.7197 0.6830 0.3145; 0.2446 0.1304 0.3053; 0.6876 0.2336 0.2991; 0.2131 0.6833 0.2917"}}, "run_times": ["a crystal's r²SCAN+rVV10 relaxation in VASP, with steps from PET-MAD (12 atoms): 473 s on 16 vCPUs (AMD EPYC).", "a search of the faces with the learned potential PET-MAD, 5 runs (60 to 78 atoms): 224 to 686 s each on 16 vCPUs (AMD EPYC, Intel Xeon).", "a film's r²SCAN+rVV10 relaxation in VASP, with steps from PET-MAD, 5 runs (60 to 78 atoms): 847 to 1,525 s each on 16 vCPUs (AMD EPYC).", "relaxations with the learned potential PET-MAD, 2 runs (60 to 78 atoms): 51 to 63 s each on 8 vCPUs (AMD EPYC, Intel Xeon).", "a film's single points in VASP, in r²SCAN+rVV10, r²SCAN, PBEsol and the LDA, with Bader's charges by critic2, 2 runs (60 to 78 atoms): 738 to 1,828 s each on 16 vCPUs (AMD EPYC, Intel Xeon).", "a film's one-shot HSE06 single point in VASP, after one in r²SCAN+rVV10 (78 atoms): 887 s on 32 vCPUs (AMD EPYC).", "a crystal's single points in VASP, in r²SCAN+rVV10, r²SCAN, PBEsol and the LDA, with Bader's charges by critic2 (12 atoms): 213 s on 8 vCPUs (AMD EPYC).", "a crystal's one-shot HSE06 single point in VASP, after one in r²SCAN+rVV10, 2 runs (12 atoms): 135 to 283 s each on 8 vCPUs (AMD EPYC).", "a crystal's single points in VASP, in r²SCAN+rVV10, r²SCAN, PBEsol and the LDA, with Bader's charges by critic2 (12 atoms): 176 s on 16 vCPUs (AMD EPYC).", "a film's one-shot HSE06 single point in VASP, after one in r²SCAN+rVV10 (60 atoms): 966 s on 16 vCPUs (AMD EPYC).", "a molecule's r²SCAN+rVV10 relaxation in VASP, and its single points in the other functionals (3 atoms): 457 s on 16 vCPUs (AMD EPYC)."]}